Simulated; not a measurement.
{"formula": "RbTlGa2Br8", "space_group": "R-3", "property": "relaxed structure and formation energy", "method": {"name": "r²SCAN+rVV10", "program": "our DFT code"}, "notes": ["The values with spin–orbit coupling rest on a further run, with no atom moved. All the others leave it out. In our tests on six compounds, our DFT code and VASP differed by 0.01 eV per atom on average in the coupling's effect on the formation energy.", "The hull is built from a list of measured and predicted phases of these elements, in the same method. Most of those were relaxed by a learned potential and then loosely by DFT, which in a few left the potential's cell as it was.", "Without spin–orbit coupling, which lowers free atoms of Tl, Pb, Bi and Po, the cohesive energy is too high.", "A label such as Br1 counts that element's sites, in the structure's order.", "The formation energy is relative to bcc Rb, hcp Tl, α-Ga and solid Br₂.", "Our list of phases has no other structure of this formula, so none was compared.", "Without spin–orbit coupling, the gap in r²SCAN+rVV10 of a halide of Tl or Pb is typically about 10% too narrow.", "With spin–orbit coupling a gap in r²SCAN+rVV10 is usually too narrow, so it needn't be nearer the real one than the gap without."], "structure": {"cell": {"a": 7.022, "c": 28.745}, "sites": [["Rb", "3a", 0, 0, 0], ["Tl", "3b", 0, 0, 0.5], ["Ga", "6c", 0, 0, 0.2583], ["Br", "6c", 0, 0, 0.3392], ["Br", "18f", 0.0082, 0.3991, 0.5642]], "relaxed_in": "r²SCAN+rVV10", "before_relaxation": {"source": "a calculated one from the Alexandria database", "space_group": "R-3", "cell": {"a": 7.184, "c": 30.926}, "sites": [["Rb", "3a", 0, 0, 0], ["Tl", "3b", 0, 0, 0.5], ["Ga", "6c", 0, 0, 0.2566], ["Br", "6c", 0, 0, 0.3324], ["Br", "18f", 0.0014, 0.3859, 0.5644]]}}, "values": {"formation_energy_eV_per_atom": -1.171, "energy_above_hull_meV_per_atom": 13, "cohesive_energy_eV_per_atom": 2.93, "band_gap_eV": 3.73, "gap_is_direct": false, "least_direct_gap_eV": 3.96, "density_g_per_cm3": 4.34, "volume_Å3_per_atom": 34.09, "magnetic_order": "none", "formation_energy_with_spin_orbit_eV_per_atom": -1.153, "band_gap_with_spin_orbit_eV": 3.62, "least_direct_gap_with_spin_orbit_eV": 3.83, "dimensions_of_bonding": 3, "is_polar": false, "nearest_neighbours_Å": {"Ga–Br": 2.33, "Tl–Br": 3.33, "Rb–Br": 3.62}, "neighbours": {"Rb": "12 Br (6 at 3.62 and 6 at 4.06 Å) [RbBr₁₂ cuboctahedron]", "Tl": "6 Br at 3.33 Å [TlBr₆ octahedron]", "Ga": "4 Br (1 at 2.33 and 3 at 2.34 Å) [GaBr₄ tetrahedron]", "Br1": "1 Ga at 2.33 Å and 3 Rb at 4.06 Å", "Br2": "1 Ga at 2.34 Å, 1 Tl at 3.33 Å and 1 Rb at 3.62 Å"}, "lowest_mixture_of_other_formulas": [{"formula": "RbGaBr4", "space_group": "P2_1/c", "share_of_atoms": 0.5, "formation_energy_eV_per_atom": -1.372, "structure_is_by_analogy": true}, {"formula": "TlGaBr4", "space_group": "P2_1/c", "share_of_atoms": 0.5, "formation_energy_eV_per_atom": -0.996, "structure_is_from": "the Materials Project"}], "energy_above_that_mixture_meV_per_atom": 13}, "notes_on_the_results": {"notes": ["DFT reaches this structure both by itself and after a learned potential has taken the relaxation's first steps. No distortion of lower symmetry was looked for, except any that an order of spins or orbitals brings, so the crystal may be unstable against one.", "Through its 6 Br, Tl shares corners with 6 Ga. Through its 4 Br, Ga shares corners with 3 Tl. That count leaves out Rb.", "No moments survive from a start with parallel spins.", "The band gap is indirect, from a point near k = (0.24, −0.1, 0.08) to the zone-boundary point k = (0, 0, 1.5). The least direct gap lies at a point near k = (0.05, 0.02, 1.5). Here k is in the reciprocal axes of the conventional cell."], "on_the_method": {"known_error": "On compounds with a large volume per atom in our tests, it missed measured formation enthalpies by 0.06 eV per atom and volumes by 1.7% on average. Its competing phases and elements may have used any of our builds. Put on one zero, their energies agreed within 0.13 meV per atom in nine of ten, but about one magnetic run in fifty ended in another state."}}, "run_times": {"relaxation_and_ground_state": ["The learned potential PET-MAD, first guess at the structure, which DFT may not use (12 atoms): 14 s on 4 vCPUs (AMD EPYC).", "Our DFT code, r²SCAN+rVV10 single point, 3 runs (12 atoms, 25 k-points): from 10 s to 24 s (spin-polarised) on 4 vCPUs (Intel Xeon), summing to 55 s.", "Our DFT code, r²SCAN+rVV10 relaxation, 3 runs (12 atoms): from 6 s (25 k-points, 2 steps) to 11 s (108 k-points, 2 steps) on 16 vCPUs, summing to 24 s.", "Our DFT code, r²SCAN+rVV10 relaxation (12 atoms, 16 k-points, 6 steps): 24 s on 4 vCPUs (Intel Xeon).", "Our DFT code, r²SCAN+rVV10 single point with band energies (12 atoms, 25 k-points, bands at 52 k-points): 6 s on 16 vCPUs (AMD EPYC).", "Our DFT code, r²SCAN+rVV10 single point with band energies, 2 runs (12 atoms, 25 k-points): 17 s (bands at 15 k-points) and 21 s (bands at 18 k-points) on 4 vCPUs (Intel Xeon).", "Our DFT code, r²SCAN+rVV10+SOC single point with band energies, 2 runs (12 atoms, 25 k-points): 15 s (bands at 10 k-points) and 17 s (with a search for the band edges over many further k-points) on 16 vCPUs (Intel Xeon).", "Together these used 25 vCPU-minutes."]}}